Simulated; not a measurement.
{"formula": "BaBeSiO4", "space_group": "Cm", "property": "lattice thermal conductivity", "of": {"temperature_K": 300}, "method": {"name": "harmonic phonons by finite displacements in r²SCAN", "program": "Our DFT code for the forces and phonopy 4.13 for the interpolation, with our own scripts for the force constants and sums", "known_error": "In our tests of r²SCAN, 11 of 136 crystals with a measured structure had an imaginary mode, and in 7 crystals whose lowest mode was at 20i to 73i cm⁻¹, VASP's lay within 9 cm⁻¹ of it."}, "notes": ["Wavevectors q are in the reciprocal axes of the conventional cell.", "The remaining notes are on the crystal's structure and ground state.", "A real form can lie above another if it is made at high pressure or temperature. DFT can also misrank two forms, as r²SCAN puts rutile above anatase, and hcp Co above bcc.", "The gap in r²SCAN is typically 20 to 30% too narrow, by our tests."], "caution": "Some of these results are doubtful; see the notes after them.", "values": {"conductivity_W_per_m_K": null}, "structure": {"cell": {"a": 8.804, "b": 5.241, "c": 5.024, "beta": 124.39}, "sites": [["Ba", "2a", 0, 0, 0], ["Be", "2a", 0.2711, 0, 0.7694], ["Si", "2a", 0.5198, 0, 0.5183], ["O", "2a", 0.3432, 0, 0.1457], ["O", "2a", 0.452, 0, 0.7595], ["O", "4b", 0.1458, 0.2491, 0.5878]], "relaxed_in": "r²SCAN", "starting_structure": "a calculated one from the Materials Project"}, "ground_state": {"method": "r²SCAN", "program": "our DFT code", "energy_above_hull_meV_per_atom": 8, "magnetic_order": "none"}, "notes_on_the_results": {"notes": ["No conductivity was calculated, since the Boltzmann equation needs every phonon to be real.", "There are imaginary modes at 1 of the 6 wavevectors that were calculated. The lowest calculated mode is 28i cm⁻¹ at q = (0, 0, 1/2). It has 79% of its kinetic energy on O and 20% on Ba. O moves furthest. So the crystal would distort at 0 K, unless zero-point motion prevents it. Heat can make such a structure stable, which harmonic phonons can't show.", "The remaining notes are on the crystal's structure and ground state.", "The crystal lies 8 meV per atom above another structure of this formula, one from our own calculations in space group P6_3."]}, "run_times": {"this_property": ["Our DFT code, r²SCAN single point, 108 runs: from 10 s (7 atoms, 128 k-points) to 18 s (14 atoms, 64 k-points) on 4 vCPUs (AMD EPYC), summing to 27 min.", "Our DFT code, r²SCAN DFPT permittivity and Born charges with their ground state (7 atoms, 105 k-points, further k-points of its own for the field's response): 9 s on 16 vCPUs (AMD EPYC).", "phonopy, phonon spectrum and thermal properties from given force constants (7 atoms): 2 s on 4 vCPUs (Intel Xeon).", "phonopy, phonon density of states from given force constants (7 atoms): 2 s on 4 vCPUs (Intel Xeon).", "Together these used 1.8 vCPU-hours."]}}